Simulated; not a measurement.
{"formula": "Pt9In2Sn", "space_group": "P4/mmm", "property": "relaxed structure and formation energy", "method": {"name": "r²SCAN", "program": "our DFT code", "known_error": "On alloys and other crystals with few anions or none in our tests, it missed measured formation enthalpies by 0.05 eV per atom and volumes by 1.5% on average. Its competing phases and elements may have used any of our builds. Put on one zero, their energies agreed within 0.13 meV per atom in nine of ten, but about one magnetic run in fifty ended in another state."}, "notes": ["A learned potential took the relaxation's first steps, and DFT finished it. No distortion of lower symmetry was looked for, except any that an order of spins or orbitals brings, so the crystal may be unstable against one.", "The values with spin–orbit coupling rest on a further run, with no atom moved. All the others leave it out. In our tests on six compounds, our DFT code and VASP differed by 0.01 eV per atom on average in the coupling's effect on the formation energy.", "The hull is built from a list of measured and predicted phases of these elements, in the same method. Most of those were relaxed by a learned potential and then loosely by DFT, which in a few left the potential's cell as it was.", "In our tests the cohesive energies of 22 transition metals missed by 0.4 eV per atom on average, and a compound carries its elements' errors in proportion.", "The states at the Fermi level are averaged over about 0.1 eV.", "A label such as Pt1 counts that element's sites, in the structure's order.", "The formation energy is relative to fcc Pt, tetragonal In and grey Sn.", "Our list of phases has no other structure of this formula, so none was compared.", "r²SCAN puts grey tin, the reference for Sn, about 0.1 eV per atom too far below white tin, the metal (against the real difference in Mehl et al., arXiv:2010.07168). So a metal's formation energy can be about 0.1 eV too high for each Sn atom, as our fit to measured intermetallics also finds, with a wide scatter. That changes its energy above the hull only where elemental Sn is a competing phase."], "caution": "Some of these results are doubtful; see the notes after them.", "values": {"formation_energy_eV_per_atom": -0.427, "energy_above_hull_meV_per_atom": 2, "cohesive_energy_eV_per_atom": 5.36, "band_gap_eV": 0.0, "states_at_fermi_level_per_eV_per_atom": 0.65, "unenhanced_sommerfeld_coefficient_mJ_per_K2_per_mol_of_atoms": 1.52, "density_g_per_cm3": 17.97, "volume_Å3_per_atom": 16.2, "magnetic_order": "none", "formation_energy_with_spin_orbit_eV_per_atom": -0.395, "band_gap_with_spin_orbit_eV": 0.0, "states_at_fermi_level_with_spin_orbit_per_eV_per_atom": 0.47, "dimensions_of_bonding": 3, "is_polar": false, "nearest_neighbours_Å": {"Pt–In": 2.83, "Pt–Pt": 2.84, "Pt–Sn": 2.84}, "neighbours": {"Pt1": "8 Pt at 2.84 Å and 4 Sn at 2.84 Å [cuboctahedron]", "Pt2": "4 In at 2.83 Å and 8 Pt at 2.84 Å [cuboctahedron]", "Pt3": "8 Pt at 2.84 Å and 4 In at 2.84 Å [cuboctahedron]", "Pt4": "8 Pt at 2.84 Å, 2 Sn at 2.84 Å and 2 In at 2.85 Å [cuboctahedron]", "In": "12 Pt (4 at 2.83, 4 at 2.84 and 4 at 2.85 Å) [cuboctahedron]", "Sn": "12 Pt at 2.84 Å [cuboctahedron]"}, "shortest_distances_of_other_pairs_Å": {"In–In": 3.98}, "lowest_mixture_of_other_formulas": [{"formula": "Pt6InSn", "space_group": "P4/mmm", "share_of_atoms": 0.667, "formation_energy_eV_per_atom": -0.426, "structure_is_from": "Alexandria"}, {"formula": "Pt3In", "space_group": "Pm-3m", "share_of_atoms": 0.333, "formation_energy_eV_per_atom": -0.433, "structure_is_from": "the Materials Project"}], "energy_above_that_mixture_meV_per_atom": 2}, "structure": {"cell": {"a": 4.016, "c": 12.052}, "sites": [["Pt", "1a", 0, 0, 0], ["Pt", "2e", 0, 0.5, 0.5], ["Pt", "2g", 0, 0, 0.3329], ["Pt", "4i", 0, 0.5, 0.1666], ["In", "2h", 0.5, 0.5, 0.3349], ["Sn", "1c", 0.5, 0.5, 0]], "relaxed_in": "r²SCAN", "before_relaxation": {"source": "a calculated one from the Alexandria database", "space_group": "P4/mmm", "cell": {"a": 4.052, "c": 12.155}, "sites": [["Pt", "1a", 0, 0, 0], ["Pt", "2e", 0, 0.5, 0.5], ["Pt", "2g", 0, 0, 0.333], ["Pt", "4i", 0, 0.5, 0.1668], ["In", "2h", 0.5, 0.5, 0.3348], ["Sn", "1c", 0.5, 0.5, 0]]}}, "notes_on_the_results": {"notes": ["The relaxed crystal is itself among the listed phases, one from Alexandria.", "No lower state came from starting with parallel spins.", "Spin–orbit coupling's change in the states at the Fermi level is so large that it may come from a sharp peak in the density of states, and is then unreliable."]}, "run_times": {"relaxation_and_ground_state": ["The learned potential PET-MAD, first guess at the structure, which DFT may not use (12 atoms): 7 s on 4 vCPUs (AMD EPYC).", "Our DFT code, r²SCAN single point, 5 runs (12 atoms): from 12 s (144 k-points, light settings) to 24 s (432 k-points) on 4 vCPUs (AMD EPYC), summing to 94 s.", "Our DFT code, r²SCAN relaxation (12 atoms, 243 k-points, 4 steps): 10 s on 16 vCPUs (AMD EPYC).", "Our DFT code, r²SCAN single point with band energies (12 atoms, 256 k-points, bands at 115 k-points): 11 s on 16 vCPUs (AMD EPYC).", "Our DFT code, r²SCAN single point with density of states (12 atoms, 147 k-points, 1,176-point k-mesh for the density of states): 12 s on 16 vCPUs (AMD EPYC).", "Our DFT code, r²SCAN+SOC single point with density of states (12 atoms, 147 k-points, 1,176-point k-mesh for the density of states): 31 s on 16 vCPUs (AMD EPYC).", "Together these used 24 vCPU-minutes."]}}